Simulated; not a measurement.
{"formula": "Yb2FeSbO7", "space_group": "Imma", "property": "magnetic ground state among collinear orders", "method": {"name": "r²SCAN+U (U = 2.5 eV on Fe)", "program": "dft", "known_error": "On oxides and halides with a U in our tests, it told rightly whether a magnet has a net moment or is an antiferromagnet in 158 of 184, missed measured ordered moments by 0.3 μB on average, and gave an order to 10 of 11 that really have none."}, "notes": ["The moments are spins alone, and a site's is that within a sphere whose radius is about 0.4 of its atom's shortest bond.", "A label such as Yb1 counts that element's sites, in the structure's order.", "The values with spin–orbit coupling rest on a further run, with no atom moved and the spins started along c. All the others leave it out.", "r²SCAN binds trivalent Yb too weakly, by about 0.6 eV for each Yb atom beyond its usual error, and divalent YbCl₂ by 0.4, in our tests against measurement. It also puts Yb's filled 4f levels too high, which narrows the gap of a compound of divalent Yb or closes it.", "The ground state's two gaps alone don't show whether spin–orbit coupling has inverted the bands.", "Beside the open 4f shell of trivalent Ce, Eu or Yb, the gap in r²SCAN+U usually opens at the 4f levels, and was 4 to 8 times too narrow in our tests on five oxides."], "caution": "Some of these results are doubtful; see the notes after them.", "structure": {"cell": {"a": 7.118, "b": 7.264, "c": 10.134}, "sites": [["Yb", "4a", 0, 0, 0], ["Yb", "4c", 0.25, 0.25, 0.25], ["Fe", "4d", 0.25, 0.25, 0.75], ["Sb", "4b", 0, 0, 0.5], ["O", "4e", 0, 0.25, 0.1271], ["O", "4e", 0, 0.25, 0.4203], ["O", "4e", 0, 0.25, 0.8396], ["O", "16j", 0.2058, 0.0347, 0.626]], "relaxed_in": "r²SCAN+U (U = 2.5 eV on Fe)", "starting_structure": "a calculated one from the Alexandria database"}, "values": {"magnetic_order": "ferrimagnetic", "kind_of_order_is_decided_in_this_method": false, "net_moment_μB_per_formula_unit": 2.0, "magnetisation_T": 0.18, "site_moments_μB": {"Yb1": 0.87, "Yb2": 0.89, "Fe": [4.01, -3.97], "O1": 0.06, "O3": 0.06, "O4": [0.09, -0.05]}, "with_spin_orbit": {"sizes_of_spin_moments_μB": {"Yb": 0.82, "Fe": 3.99}, "net_spin_moment_μB_per_formula_unit": 1.84}, "without_it_on_the_same_k_points": {"sizes_of_spin_moments_μB": {"Yb": 0.88, "Fe": 3.99}, "net_spin_moment_μB_per_formula_unit": 2.0}, "list_of_orders": [{"order": "spins opposed in all of the Fe–Fe pairs at 3.56 Å, none at 6.24 Å, all of the Yb2–Yb2 pairs at 3.56 Å, half of the Yb1–Yb2 pairs at 3.59 Å and none of the Yb1–Yb1 pairs at 3.63 Å", "energy_meV_per_magnetic_atom": -19.9}, {"order": "spins opposed in all of the Fe–Fe pairs at 3.56 Å, all at 6.24 Å, none of the Yb2–Yb2 pairs at 3.56 Å, all of the Yb1–Yb2 pairs at 3.59 Å and none of the Yb1–Yb1 pairs at 3.63 Å", "energy_meV_per_magnetic_atom": -19.7}, {"order": "spins opposed in all of the Fe–Fe pairs at 3.56 Å, all at 6.24 Å, all of the Yb2–Yb2 pairs at 3.56 Å, half of the Yb1–Yb2 pairs at 3.59 Å and none of the Yb1–Yb1 pairs at 3.63 Å", "energy_meV_per_magnetic_atom": -19.6}, {"order": "the ground state's order (spins opposed in all of the Fe–Fe pairs at 3.56 Å, all at 6.24 Å, none of the Yb2–Yb2 pairs at 3.56 Å, none of the Yb1–Yb2 pairs at 3.59 Å and none of the Yb1–Yb1 pairs at 3.63 Å)", "energy_meV_per_magnetic_atom": -19.6}, {"order": "Fe opposed to Yb", "energy_meV_per_magnetic_atom": -8.8}, {"order": "parallel spins", "energy_meV_per_magnetic_atom": 0}]}, "ground_state": {"method": "r²SCAN+U", "program": "dft", "energy_above_hull_meV_per_atom": 1}, "notes_on_the_results": {"notes": ["By their coarse meshes of k-points, the list's energies can be several meV off.", "The magnetic order is undecided, since the lowest states are too close to rank with confidence. One of them has opposed spins and no net moment, and the values are for another. Fe spins are opposed in all of the Fe–Fe pairs at 3.56 Å.", "This is the lowest state found from 31 collinear starts. The list's distances and energies, per Yb or Fe atom, are from rougher runs with fewer k-points, on the structure relaxed from parallel spins. With the two compared states relaxed and with the full k-points, this state lies 21 meV per Yb or Fe atom below parallel spins. The order that is lowest in the list has no final run to set against this one, so the pattern of the opposed spins is in doubt. The list leaves out further states, from −19.4 up.", "The electrons with a U may settle in several states, and this is the lowest that a search found in this cell. A run that starts from free atoms' orbitals, with high parallel spins, ends instead in another metallic state with moments of 2.8 μB. That lies 92 meV per atom above the lowest state that a search of the orbitals finds, with both on a starting guess that a learned potential had relaxed and DFT hadn't."]}}